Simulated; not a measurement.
{"formula": "La6RuSb2", "space_group": "P-62m", "property": "a calculation that gave no result", "of": {"calculation": "a Mössbauer calculation", "settings": {"element": "Sb"}}, "method": {"name": "a Mössbauer calculation, for the crystal as relaxed in r²SCAN+rVV10", "program": "dft"}, "notes": ["The remaining notes are on the crystal's structure and ground state.", "r²SCAN+rVV10 can give a metal moments that are too large, or that the real one lacks, and can choose the wrong order."], "caution": "The crystal's structure or ground state is in some doubt; see the notes after the results.", "structure": {"cell": {"a": 8.699, "c": 4.23}, "sites": [["La", "3f", 0.4109, 0, 0], ["La", "3g", 0.7653, 0, 0.5], ["Ru", "1a", 0, 0, 0], ["Sb", "2d", "1/3", "2/3", 0.5]], "relaxed_in": "r²SCAN+rVV10", "starting_structure": "a calculated one from the Alexandria database"}, "ground_state": {"method": "r²SCAN+rVV10", "program": "dft", "energy_above_hull_meV_per_atom": 56, "magnetic_order": "ferromagnetic"}, "notes_on_the_results": {"notes": ["The electrons settled in another state when they were calculated again.", "The remaining notes are on the crystal's structure and ground state.", "In its magnetic order, a distortion strains the crystal by up to 0.6% and shifts atoms by up to 0.06 Å, which is averaged out in the structure that is given."]}, "run_times": {"this_calculation": ["r²SCAN+rVV10 single point with electric field gradients, 3 runs (9 atoms, spin-polarised): from 3.3 min (660 k-points) to 13 min (1,440 k-points) on 16 vCPUs (AMD EPYC), summing to 24 min."]}}